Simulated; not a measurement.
{"formula": "Zn2Ti2SnO7", "space_group": "Cmc2_1", "property": "relaxed structure and formation energy", "method": {"name": "r²SCAN", "program": "dft", "known_error": "On oxides and halides in our tests, it missed measured formation enthalpies by 0.07 eV per atom and volumes by 1% on average. Its competing phases and elements may have used any of our builds. Put on one zero, their energies agreed within 0.13 meV per atom in nine of ten, but about one magnetic run in fifty ended in another state."}, "notes": ["The values with spin–orbit coupling rest on a further run, with no atom moved. All the others leave it out.", "The hull is built from a list of measured and predicted phases of these elements, in the same method. Most of those were relaxed by a learned potential and then loosely by DFT, which in a few left the potential's cell as it was.", "In our tests the cohesive energies of 22 transition metals missed by 0.4 eV per atom on average, and a compound carries its elements' errors in proportion.", "A label such as O1 counts that element's sites, in the structure's order.", "Our list of phases has no other structure of this formula, so none was compared.", "The gap in r²SCAN is typically 20 to 30% too narrow, by our tests."], "caution": "Some of these results are doubtful; see the notes after them.", "structure": {"cell": {"a": 14.022, "b": 7.134, "c": 6.563}, "sites": [["Zn", "8b", 0.1953, -0.001, 0], ["Ti", "8b", 0.1164, 0.3655, 0.2484], ["Sn", "4a", 0, 0.185, 0.7258], ["O", "4a", 0, 0.5111, 0.2429], ["O", "8b", 0.1118, 0.2232, 0.4772], ["O", "8b", 0.1163, 0.2227, 0.0284], ["O", "8b", 0.2302, 0.4872, 0.2507]], "relaxed_in": "r²SCAN", "before_relaxation": {"source": "a calculated one from the Materials Project", "space_group": "Cmc2_1", "cell": {"a": 13.945, "b": 8.292, "c": 6.45}, "sites": [["Zn", "8b", 0.2058, 0.0012, 0], ["Ti", "8b", 0.1174, 0.3128, 0.247], ["Sn", "4a", 0, 0.2458, 0.7424], ["O", "4a", 0, 0.425, 0.2495], ["O", "8b", 0.1181, 0.1863, 0.4777], ["O", "8b", 0.1195, 0.1907, 0.0139], ["O", "8b", 0.215, 0.4632, 0.2494]]}}, "values": {"formation_energy_eV_per_atom": -2.342, "energy_above_hull_meV_per_atom": 112, "cohesive_energy_eV_per_atom": 5.3, "band_gap_eV": 2.85, "gap_is_direct": false, "least_direct_gap_eV": 2.94, "density_g_per_cm3": 4.63, "volume_Å3_per_atom": 13.68, "magnetic_order": "none", "formation_energy_with_spin_orbit_eV_per_atom": -2.339, "band_gap_with_spin_orbit_eV": 2.84, "least_direct_gap_with_spin_orbit_eV": 2.93, "dimensions_of_bonding": 3, "is_polar": true, "nearest_neighbours_Å": {"Ti–O": 1.77, "Zn–O": 1.94, "Sn–O": 2.17}, "neighbours": {"Zn": "4 O (1 at 1.94, 2 at 1.95 and 1 at 1.98 Å) [ZnO₄ tetrahedron, angles 105 to 115°]", "Ti": "4 O at 1.77 to 1.93 Å [TiO₄ tetrahedron, angles 106 to 119°]", "Sn": "5 O (1 at 2.17, 2 at 2.28 and 2 at 2.58 Å)", "O1": "2 Ti at 1.93 Å (115° apart) and 1 Sn at 2.17 Å", "O2": "1 Ti at 1.81 Å, 1 Zn at 1.98 Å (Ti–O–Zn 119°) and 1 Sn at 2.28 Å", "O3": "1 Ti at 1.77 Å, 1 Zn at 1.95 Å (Ti–O–Zn 123°) and 1 Sn at 2.58 Å", "O4": "1 Ti at 1.82 Å and 2 Zn at 1.94 and 1.95 Å"}, "shortest_distances_of_other_pairs_Å": {"Zn–Ti": 3.25, "Ti–Ti": 3.26, "Zn–Zn": 3.28, "Zn–Sn": 3.38, "Ti–Sn": 3.6}, "lowest_mixture_of_other_formulas": [{"formula": "Zn2Ti3O8", "space_group": "P4_332", "share_of_atoms": 0.722, "formation_energy_eV_per_atom": -2.822, "structure_is_from": "the Materials Project"}, {"formula": "SnO2", "space_group": "P4_2/mnm", "share_of_atoms": 0.125, "formation_energy_eV_per_atom": -1.869, "structure_is_from": "the Materials Project"}, {"formula": "ZnO", "space_group": "P6_3mc", "share_of_atoms": 0.111, "formation_energy_eV_per_atom": -1.636, "structure_is_from": "the Materials Project"}, {"formula": "Sn", "share_of_atoms": 0.042}], "energy_above_that_mixture_meV_per_atom": 112}, "notes_on_the_results": {"notes": ["DFT reaches this structure both by itself and after a learned potential has taken the relaxation's first steps. No distortion of lower symmetry was looked for, except any that an order of spins or orbitals brings, so the crystal may be unstable against one.", "The crystal's relaxation moved far from the starting structure.", "Through its 4 O, Zn shares corners with 2 Zn (Zn–O–Zn 115°), 4 Ti and 2 Sn. Through its 4 O, Ti shares corners with 4 Zn, 1 Ti (Ti–O–Ti 115°) and 3 Sn. Through its 5 O, Sn shares corners with 4 Zn and 6 Ti.", "The formation energy is relative to hcp Zn, ω-Ti (lower in r²SCAN than its usual form), grey Sn and O₂ molecules.", "No moments survive from a start with parallel spins.", "The band gap is indirect, from a point near k = (0, 0.45, 0) to the zone-boundary point k = (1, 0, 0). The least direct gap lies at the zone-boundary point k = (0.5, 0.5, 0). Here k is in the reciprocal axes of the conventional cell."]}, "run_times": {"relaxation_and_ground_state": ["The learned potential PET-MAD, first guess at the structure, which DFT may not use (24 atoms): 15 s on 4 vCPUs (AMD EPYC).", "r²SCAN single point, 3 runs (24 atoms): from 10 s (16 k-points) to 50 s (36 k-points, spin-polarised) on 4 vCPUs (Intel Xeon), summing to 1.7 min.", "r²SCAN single point (24 atoms, 128 k-points): 8 s on 16 vCPUs (AMD EPYC).", "r²SCAN relaxation, 2 runs (24 atoms): 14 s (3×3×3 k-mesh, 10 steps) and 24 s (36 k-points, 9 steps) on 16 vCPUs.", "r²SCAN relaxation (24 atoms, 16 k-points, 2 steps): 13 s on 4 vCPUs (Intel Xeon).", "r²SCAN single point with band energies (24 atoms, 36 k-points, bands at 51 k-points): 17 s on 16 vCPUs (Intel Xeon).", "r²SCAN single point with band energies (24 atoms, 36 k-points, bands at 17 k-points): 32 s on 4 vCPUs (Intel Xeon).", "r²SCAN+SOC single point with band energies (24 atoms, 16 k-points, bands at 10 k-points): 35 s on 16 vCPUs (Intel Xeon).", "Together these used 37 vCPU-minutes."]}}